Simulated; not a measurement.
{"series": "Loss of H from GaHₙI₃₋ₙ as a radical, in the gas", "what_changes": "the number of H ligands, n", "about": "These values are gathered from the members' own records, and the series may have further members that aren't given here. A pair of members is compared in the methods that have both. The methods disagree on it if two put it in opposite orders, each by more than any stated margin, and it's otherwise too close to tell if one is within that margin. Signs are counted likewise. A percentage is null where the mean size is within the margin. Agreement between methods doesn't show that they're right.", "quantities": [{"quantity": "the reaction's enthalpy at 298 K, in kJ/mol", "methods_and_checks": ["Single points, in Gaussian bases, on PBE0-D3(BJ) structures, with shared vibrational and spin–orbit terms. CCSD(T) is in a triple-zeta basis, with MP2's correction to quadruple zeta. A member may never have been made. The check that follows covers only the members that are marked as within it. On 36 measured main-group bond enthalpies (nearly all to H, halogens or alkyls, and none of them to Ga or In), ωB97M-V is off by a mean of 10 kJ/mol (3.1%), and passes the marks that were set beforehand."], "members": [{"member": "GaHI2", "ωB97M-V": 299.9, "PBE0-D3(BJ)": 285.6, "r²SCAN-D4": 289.0, "ωB97M(2)": 305.1, "CCSD(T)": 306.5}, {"member": "GaH2I", "ωB97M-V": 320.6, "PBE0-D3(BJ)": 306.7, "r²SCAN-D4": 309.3, "ωB97M(2)": 324.0, "CCSD(T)": 326.1}, {"member": "GaH3", "ωB97M-V": 336.7, "PBE0-D3(BJ)": 323.8, "r²SCAN-D4": 327.6, "ωB97M(2)": 339.2, "CCSD(T)": 341.3}], "agreement": {"margin": 4.0, "all methods": {"on_each_member's_sign": {"agree": 3, "disagree": 0}, "on_each_pair's_order": {"agree": 3, "disagree": 0}}, "PBE0-D3(BJ) against ωB97M-V": {"on_each_member's_sign": {"agree": 3, "disagree": 0}, "on_each_pair's_order": {"agree": 3, "disagree": 0}, "mean_difference": -13.7, "mean_absolute_difference_as_percent_of_the_mean_size": 4.3, "mean_absolute_difference_in_changes_between_members_as_percent_of_their_mean_size": 3.8}, "r²SCAN-D4 against ωB97M-V": {"on_each_member's_sign": {"agree": 3, "disagree": 0}, "on_each_pair's_order": {"agree": 3, "disagree": 0}, "mean_difference": -10.4, "mean_absolute_difference_as_percent_of_the_mean_size": 3.3, "mean_absolute_difference_in_changes_between_members_as_percent_of_their_mean_size": 6.0}, "ωB97M(2) against ωB97M-V": {"on_each_member's_sign": {"agree": 3, "disagree": 0}, "on_each_pair's_order": {"agree": 3, "disagree": 0}, "mean_difference": 3.7, "mean_absolute_difference_as_percent_of_the_mean_size": 1.2, "mean_absolute_difference_in_changes_between_members_as_percent_of_their_mean_size": 7.3}, "CCSD(T) against ωB97M-V": {"on_each_member's_sign": {"agree": 3, "disagree": 0}, "on_each_pair's_order": {"agree": 3, "disagree": 0}, "mean_difference": 5.57, "mean_absolute_difference_as_percent_of_the_mean_size": 1.7, "mean_absolute_difference_in_changes_between_members_as_percent_of_their_mean_size": 5.4}}}, {"quantity": "the length of the bond that breaks, in Å", "methods_and_checks": ["Relaxed in PBE0-D3(BJ), in the DFT code. On 33 measured gas-phase bond lengths, PBE0-D3(BJ) is off by a mean of 0.009 Å (0.5%), and passes the marks that were set beforehand."], "members": [{"member": "GaHI2", "PBE0-D3(BJ)": 1.539}, {"member": "GaH2I", "PBE0-D3(BJ)": 1.543}, {"member": "GaH3", "PBE0-D3(BJ)": 1.554}]}]}